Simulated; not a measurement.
{"series": "the reactions of one O vacancy (at O110, a vacancy of O) in a stack of amorphous Al₂O₃ on ZnO(11-20), by the reagent", "what_changes": "the reagent", "about": "These values are gathered from the members' own records, and the series may have further members that aren't given here. A pair of members is compared in the methods that have both. The methods disagree on it if two put it in opposite orders, each by more than any stated margin, and it's otherwise too close to tell if one is within that margin. Signs are counted likewise. A percentage is null where the mean size is within the margin. Agreement between methods doesn't show that they're right.", "quantities": [{"quantity": "the barrier from the start, in eV", "methods_and_checks": [{"for": ["H that leaves", "a proton that strips its H"], "about": "Plane-wave PAW DFT, with waves that fade out about a cutoff of 510 eV and end at 561, the one k-point (¼, ¼, ¼) and 0.01 eV of Gaussian smearing. A learned potential proposed each route, and r²SCAN and HSE06 each relaxed its ends and its elastic band, unless a member's note says otherwise. The other hybrids are single points on HSE06's path, and the other functionals on r²SCAN's. Each member has its own lowest route, so the partner atoms can differ, as well as what the series changes. A route has a start and an end. Each is this route's own local minimum, with the reactants or the products side by side, and their lowest form can lie well under it. Against 10 measured activation energies of H₂'s reaction with dangling bonds and of the H's loss, with zero-point terms, HSE06 was 0.35 eV off on average (16% of their size). That missed our marks, but beat predicting no change between like cases. The others' mean misses were: HISS 0.36 eV (17%), r²SCAN 0.39 eV (18%). At the Si and Ge of a channel, its barriers counted from H₂ in the gas were on average 0.33 eV too low (21%), and its energies to free an H atom 0.48 eV too high (18%). Some of the measured barriers count from H₂ dissolved in the oxide, which could move that first error by 0.1 eV (6%) either way. Those are all in Si, SiGe, SiC or SiO₂, and no other material's, passivant's or step's energy was checked. On amorphous Al₂O₃ on ZnO(11-20): The disorder of so small a cell leaves a built-in field of about 0.7 V/nm in the film, in HSE06, which shifts its levels with depth."}, {"for": ["H₂"], "about": "Plane-wave PAW DFT, with waves that fade out about a cutoff of 510 eV and end at 561, the one k-point (¼, ¼, ¼) and 0.01 eV of Gaussian smearing. A learned potential proposed each route, and r²SCAN and HSE06 each relaxed its ends and its elastic band, unless a member's note says otherwise. The other hybrids are single points on HSE06's path, and the other functionals on r²SCAN's. Each member has its own lowest route, so the partner atoms can differ, as well as what the series changes. A route has a start and an end. Each is this route's own local minimum, with the reactants or the products side by side, and their lowest form can lie well under it. A site alone was relaxed once from the clean stack's structure, with no search for lower forms. Against 10 measured activation energies of H₂'s reaction with dangling bonds and of the H's loss, with zero-point terms, HSE06 was 0.35 eV off on average (16% of their size). That missed our marks, but beat predicting no change between like cases. The others' mean misses were: HISS 0.36 eV (17%), r²SCAN 0.39 eV (18%). At the Si and Ge of a channel, its barriers counted from H₂ in the gas were on average 0.33 eV too low (21%), and its energies to free an H atom 0.48 eV too high (18%). Some of the measured barriers count from H₂ dissolved in the oxide, which could move that first error by 0.1 eV (6%) either way. Those are all in Si, SiGe, SiC or SiO₂, and no other material's, passivant's or step's energy was checked. On amorphous Al₂O₃ on ZnO(11-20): The disorder of so small a cell leaves a built-in field of about 0.7 V/nm in the film, in HSE06, which shifts its levels with depth."}], "members": [{"member": "H that leaves", "note": "The step is H in the O vacancy → the vacancy + H on a nearby anion, in a cell of charge +1. In r²SCAN another route's end, with the products placed otherwise, lies 0.72 eV under this one's, so the barrier from there is that much higher. The two paths differ in whether Zn47–H254 changes, so some of the functionals' spread may come from that.", "HSE06": 1.6, "HISS": 1.83, "r²SCAN": 1.51}, {"member": "H₂", "note": "The step is the O vacancy + H₂ → 2 H on its cations. In HSE06 the path passes a well of at least 0.30 eV, so it is more than one step, and only one of its tops was climbed. In r²SCAN the path passes a well of at least 0.28 eV, so it is more than one step, and only one of its tops was climbed.", "HSE06": 0.27, "HISS": 0.28, "r²SCAN": 0.23, "r²SCAN+rVV10": 0.23, "RPBE": 0.34}, {"member": "a proton that strips its H", "note": "The step is H in the O vacancy + H on a nearby anion → the vacancy + H₂, in a cell of charge +2. In HSE06 the end reacted as it relaxed, so it was relaxed again with Zn47–H254, Zn52–H254 and Zn53–H254 held apart, at about a learned potential's distance. It is no minimum, and energies that count from it depend on that distance. In HSE06 and r²SCAN the end's H₂ is stretched, so it is bound to the site and not free. In HSE06 the program warned that the band's barrier is doubtful. In HSE06 no point of the path is higher than its end, which stands for the top. In r²SCAN the end lies under 0.03 eV below the top, and so is hardly a minimum.", "HSE06": 1.22, "HISS": 1.25, "r²SCAN": 1.09}], "agreement": {"margin": 0.05, "all methods": {"on_each_member's_sign": {"agree": 3, "disagree": 0}, "on_each_pair's_order": {"agree": 3, "disagree": 0}}, "HISS against HSE06": {"on_each_member's_sign": {"agree": 3, "disagree": 0}, "on_each_pair's_order": {"agree": 3, "disagree": 0}, "mean_difference": 0.09, "mean_absolute_difference_as_percent_of_the_mean_size": 8.7, "mean_absolute_difference_in_changes_between_members_as_percent_of_their_mean_size": 16.5}, "r²SCAN against HSE06": {"on_each_member's_sign": {"agree": 3, "disagree": 0}, "on_each_pair's_order": {"agree": 3, "disagree": 0}, "mean_difference": -0.0867, "mean_absolute_difference_as_percent_of_the_mean_size": 8.4, "mean_absolute_difference_in_changes_between_members_as_percent_of_their_mean_size": 6.8}}}, {"quantity": "the reverse barrier, in eV", "methods_and_checks": [{"for": ["H that leaves", "a proton that strips its H"], "about": "Plane-wave PAW DFT, with waves that fade out about a cutoff of 510 eV and end at 561, the one k-point (¼, ¼, ¼) and 0.01 eV of Gaussian smearing. A learned potential proposed each route, and r²SCAN and HSE06 each relaxed its ends and its elastic band, unless a member's note says otherwise. The other hybrids are single points on HSE06's path, and the other functionals on r²SCAN's. Each member has its own lowest route, so the partner atoms can differ, as well as what the series changes. A route has a start and an end. Each is this route's own local minimum, with the reactants or the products side by side, and their lowest form can lie well under it. Against 10 measured activation energies of H₂'s reaction with dangling bonds and of the H's loss, with zero-point terms, HSE06 was 0.35 eV off on average (16% of their size). That missed our marks, but beat predicting no change between like cases. The others' mean misses were: HISS 0.36 eV (17%), r²SCAN 0.39 eV (18%). At the Si and Ge of a channel, its barriers counted from H₂ in the gas were on average 0.33 eV too low (21%), and its energies to free an H atom 0.48 eV too high (18%). Some of the measured barriers count from H₂ dissolved in the oxide, which could move that first error by 0.1 eV (6%) either way. Those are all in Si, SiGe, SiC or SiO₂, and no other material's, passivant's or step's energy was checked. On amorphous Al₂O₃ on ZnO(11-20): The disorder of so small a cell leaves a built-in field of about 0.7 V/nm in the film, in HSE06, which shifts its levels with depth."}, {"for": ["H₂"], "about": "Plane-wave PAW DFT, with waves that fade out about a cutoff of 510 eV and end at 561, the one k-point (¼, ¼, ¼) and 0.01 eV of Gaussian smearing. A learned potential proposed each route, and r²SCAN and HSE06 each relaxed its ends and its elastic band, unless a member's note says otherwise. The other hybrids are single points on HSE06's path, and the other functionals on r²SCAN's. Each member has its own lowest route, so the partner atoms can differ, as well as what the series changes. A route has a start and an end. Each is this route's own local minimum, with the reactants or the products side by side, and their lowest form can lie well under it. A site alone was relaxed once from the clean stack's structure, with no search for lower forms. Against 10 measured activation energies of H₂'s reaction with dangling bonds and of the H's loss, with zero-point terms, HSE06 was 0.35 eV off on average (16% of their size). That missed our marks, but beat predicting no change between like cases. The others' mean misses were: HISS 0.36 eV (17%), r²SCAN 0.39 eV (18%). At the Si and Ge of a channel, its barriers counted from H₂ in the gas were on average 0.33 eV too low (21%), and its energies to free an H atom 0.48 eV too high (18%). Some of the measured barriers count from H₂ dissolved in the oxide, which could move that first error by 0.1 eV (6%) either way. Those are all in Si, SiGe, SiC or SiO₂, and no other material's, passivant's or step's energy was checked. On amorphous Al₂O₃ on ZnO(11-20): The disorder of so small a cell leaves a built-in field of about 0.7 V/nm in the film, in HSE06, which shifts its levels with depth."}], "members": [{"member": "H that leaves", "note": "The step is H in the O vacancy → the vacancy + H on a nearby anion, in a cell of charge +1. In r²SCAN another route's end, with the products placed otherwise, lies 0.72 eV under this one's, so the barrier from there is that much higher. The two paths differ in whether Zn47–H254 changes, so some of the functionals' spread may come from that.", "HSE06": 0.5, "HISS": 0.56, "r²SCAN": 0.4}, {"member": "H₂", "note": "The step is the O vacancy + H₂ → 2 H on its cations. In HSE06 the path passes a well of at least 0.30 eV, so it is more than one step, and only one of its tops was climbed. In r²SCAN the path passes a well of at least 0.28 eV, so it is more than one step, and only one of its tops was climbed.", "HSE06": 1.46, "HISS": 1.67, "r²SCAN": 1.37, "r²SCAN+rVV10": 1.35, "RPBE": 1.19}, {"member": "a proton that strips its H", "note": "The step is H in the O vacancy + H on a nearby anion → the vacancy + H₂, in a cell of charge +2. In HSE06 the end reacted as it relaxed, so it was relaxed again with Zn47–H254, Zn52–H254 and Zn53–H254 held apart, at about a learned potential's distance. It is no minimum, and energies that count from it depend on that distance. In HSE06 and r²SCAN the end's H₂ is stretched, so it is bound to the site and not free. In HSE06 the program warned that the band's barrier is doubtful. In HSE06 no point of the path is higher than its end, which stands for the top. In r²SCAN the end lies under 0.03 eV below the top, and so is hardly a minimum.", "HSE06": 0.0, "HISS": 0.0, "r²SCAN": 0.01}], "agreement": {"margin": 0.05, "all methods": {"on_each_member's_sign": {"agree": 2, "disagree": 0, "too_close_to_tell": 1}, "on_each_pair's_order": {"agree": 3, "disagree": 0}}, "HISS against HSE06": {"on_each_member's_sign": {"agree": 2, "disagree": 0, "too_close_to_tell": 1}, "on_each_pair's_order": {"agree": 3, "disagree": 0}, "mean_difference": 0.09, "mean_absolute_difference_as_percent_of_the_mean_size": 13.8, "mean_absolute_difference_in_changes_between_members_as_percent_of_their_mean_size": 14.4}, "r²SCAN against HSE06": {"on_each_member's_sign": {"agree": 2, "disagree": 0, "too_close_to_tell": 1}, "on_each_pair's_order": {"agree": 3, "disagree": 0}, "mean_difference": -0.06, "mean_absolute_difference_as_percent_of_the_mean_size": 10.2, "mean_absolute_difference_in_changes_between_members_as_percent_of_their_mean_size": 7.5}}}, {"quantity": "the reaction energy, in eV", "methods_and_checks": [{"for": ["H that leaves", "a proton that strips its H"], "about": "Plane-wave PAW DFT, with waves that fade out about a cutoff of 510 eV and end at 561, the one k-point (¼, ¼, ¼) and 0.01 eV of Gaussian smearing. A learned potential proposed each route, and r²SCAN and HSE06 each relaxed its ends and its elastic band, unless a member's note says otherwise. The other hybrids are single points on HSE06's path, and the other functionals on r²SCAN's. Each member has its own lowest route, so the partner atoms can differ, as well as what the series changes. A route has a start and an end. Each is this route's own local minimum, with the reactants or the products side by side, and their lowest form can lie well under it. Against 10 measured activation energies of H₂'s reaction with dangling bonds and of the H's loss, with zero-point terms, HSE06 was 0.35 eV off on average (16% of their size). That missed our marks, but beat predicting no change between like cases. The others' mean misses were: HISS 0.36 eV (17%), r²SCAN 0.39 eV (18%). At the Si and Ge of a channel, its barriers counted from H₂ in the gas were on average 0.33 eV too low (21%), and its energies to free an H atom 0.48 eV too high (18%). Some of the measured barriers count from H₂ dissolved in the oxide, which could move that first error by 0.1 eV (6%) either way. Those are all in Si, SiGe, SiC or SiO₂, and no other material's, passivant's or step's energy was checked. On amorphous Al₂O₃ on ZnO(11-20): The disorder of so small a cell leaves a built-in field of about 0.7 V/nm in the film, in HSE06, which shifts its levels with depth."}, {"for": ["H₂"], "about": "Plane-wave PAW DFT, with waves that fade out about a cutoff of 510 eV and end at 561, the one k-point (¼, ¼, ¼) and 0.01 eV of Gaussian smearing. A learned potential proposed each route, and r²SCAN and HSE06 each relaxed its ends and its elastic band, unless a member's note says otherwise. The other hybrids are single points on HSE06's path, and the other functionals on r²SCAN's. Each member has its own lowest route, so the partner atoms can differ, as well as what the series changes. A route has a start and an end. Each is this route's own local minimum, with the reactants or the products side by side, and their lowest form can lie well under it. A site alone was relaxed once from the clean stack's structure, with no search for lower forms. Against 10 measured activation energies of H₂'s reaction with dangling bonds and of the H's loss, with zero-point terms, HSE06 was 0.35 eV off on average (16% of their size). That missed our marks, but beat predicting no change between like cases. The others' mean misses were: HISS 0.36 eV (17%), r²SCAN 0.39 eV (18%). At the Si and Ge of a channel, its barriers counted from H₂ in the gas were on average 0.33 eV too low (21%), and its energies to free an H atom 0.48 eV too high (18%). Some of the measured barriers count from H₂ dissolved in the oxide, which could move that first error by 0.1 eV (6%) either way. Those are all in Si, SiGe, SiC or SiO₂, and no other material's, passivant's or step's energy was checked. On amorphous Al₂O₃ on ZnO(11-20): The disorder of so small a cell leaves a built-in field of about 0.7 V/nm in the film, in HSE06, which shifts its levels with depth."}], "members": [{"member": "H that leaves", "note": "The step is H in the O vacancy → the vacancy + H on a nearby anion, in a cell of charge +1. In r²SCAN another route's end, with the products placed otherwise, lies 0.72 eV under this one's, so the barrier from there is that much higher. The two paths differ in whether Zn47–H254 changes, so some of the functionals' spread may come from that.", "HSE06": 1.1, "HISS": 1.27, "r²SCAN": 1.1}, {"member": "H₂", "note": "The step is the O vacancy + H₂ → 2 H on its cations. In HSE06 the path passes a well of at least 0.30 eV, so it is more than one step, and only one of its tops was climbed. In r²SCAN the path passes a well of at least 0.28 eV, so it is more than one step, and only one of its tops was climbed.", "HSE06": -1.19, "HISS": -1.39, "r²SCAN": -1.14, "r²SCAN+rVV10": -1.12, "RPBE": -0.85}, {"member": "a proton that strips its H", "note": "The step is H in the O vacancy + H on a nearby anion → the vacancy + H₂, in a cell of charge +2. In HSE06 the end reacted as it relaxed, so it was relaxed again with Zn47–H254, Zn52–H254 and Zn53–H254 held apart, at about a learned potential's distance. It is no minimum, and energies that count from it depend on that distance. In HSE06 and r²SCAN the end's H₂ is stretched, so it is bound to the site and not free. In HSE06 the program warned that the band's barrier is doubtful. In HSE06 no point of the path is higher than its end, which stands for the top. In r²SCAN the end lies under 0.03 eV below the top, and so is hardly a minimum.", "HSE06": 1.22, "HISS": 1.25, "r²SCAN": 1.08}], "agreement": {"margin": 0.05, "all methods": {"on_each_member's_sign": {"agree": 3, "disagree": 0}, "on_each_pair's_order": {"agree": 2, "disagree": 0, "too_close_to_tell": 1}}, "HISS against HSE06": {"on_each_member's_sign": {"agree": 3, "disagree": 0}, "on_each_pair's_order": {"agree": 2, "disagree": 0, "too_close_to_tell": 1}, "mean_difference": 0.0, "mean_absolute_difference_as_percent_of_the_mean_size": 11.4, "mean_absolute_difference_in_changes_between_members_as_percent_of_their_mean_size": 15.4}, "r²SCAN against HSE06": {"on_each_member's_sign": {"agree": 3, "disagree": 0}, "on_each_pair's_order": {"agree": 2, "disagree": 0, "too_close_to_tell": 1}, "mean_difference": -0.03, "mean_absolute_difference_as_percent_of_the_mean_size": 5.4, "mean_absolute_difference_in_changes_between_members_as_percent_of_their_mean_size": 7.9}}}]}